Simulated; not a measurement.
{"film": "amorphous In–Ga–Zn oxide (In:Ga:Zn = 3:2:1)", "defect": "an oxygen vacancy", "method": "Plane-wave PAW DFT in VASP 6.6.1, with the potentials In_d, Ga_d_GW, Zn, O and H, at 450 eV, in a periodic amorphous cell of about 72 metal atoms, made self-consistent at the one k-point (¼, ¼, ¼). Each run begins with a rough one in PBEsol, which in a charged cell gives a BRMIX warning, as it starts from neutral atoms. Every run is a single point at a structure that r²SCAN relaxed in our DFT code, in a cell that a learned potential had quenched. A defect's structure is a minimum from a search about one site. It needn't be the lowest there, nor its charge the stable one. The cell has one defect for about 100 O, and a uniform background cancels any charge. Its O are matched to the perfect film's by the least movement, which also names any vacant site, and a distance from the defect is from the nearest of that site and its H. The O K edge is the absorption of X-rays by one O's 1s electron, in the dipole approximation, as the mean of three polarisations. The cell is made self-consistent, without spin, with a whole 1s electron or half of one taken from that O and from the cell, in the meta-GGA r²SCAN or LAK. With that density held, the empty levels are found at four special k-points. A line's energy is its level, plus the cost in total energy of the whole hole in the same functional, plus one constant for each method, which puts crystalline ZnO's highest peak at 537.6 eV, the median of seven published spectra, which span 1.1 eV. Lines are Gaussians, 1 eV wide at half height, and there are no vibrations or excitations of a second electron. Everything is for 528 to 548 eV. The edge is where the cross-section first reaches 0.25 Mb, the mean energy is weighted by it, and a peak is a maximum that stands out by 3% of the highest. An initial-state shift is the depth of r²SCAN's 1s level with no hole, less the mean in the perfect cell. For that, the levels of the half of the atoms that lie furthest from the defect are aligned with the perfect cell's. The O is the hydroxyl's, or at a vacancy the one within 4 Å whose level the vacancy changes most, up or down. It's compared with the O at the same site of the perfect film. A film's spectrum would be the mean over all its O. The initial-state shifts aren't corrected for the charged defect's periodic images or background. In, Ga and Zn count as bonded to O within 2.65, 2.35 and 2.5 Å, and to H within 2.45, 2.2 and 2.25, and H to O within 1.3.", "film's_making": "The film is modelled by 8 cubic, periodic and stoichiometric cells of 174 atoms, with no surface and no hydrogen of their own. A learned potential cooled each from a melt, at 10 K/ps from 1,900 to 700 K, at no pressure. r²SCAN relaxed the cells to zero pressure, though a cube keeps a shear stress of about 1 GPa, and aged them: it put a vacancy (neutral, and +2) or a proton at each O, or a hydride beside each metal atom, relaxed, undid that and relaxed again, and kept any form that was over 0.04 eV lower with no O–O or metal–metal bond. A wider search can still find lower ones. A sputtered or ALD film isn't made so, and its structure may differ.", "known_errors": "At three sites in r²SCAN with a whole hole, a 3×3×3 mesh in place of the four k-points changed the cross-section by 1% on average, and moved the edge and peaks by at most 0.1 eV, though a faint peak can come or go. No larger cell was tried, and no second code has repeated a spectrum.", "lab_check": "Six measured peaks of crystalline β-Ga₂O₃, In₂O₃ and Mg(OH)₂ were compared with our nearest ones. On the scale that we had fixed beforehand, from the highest peaks of ZnO and MgO, r²SCAN's with a whole hole were 1.0 eV off on average, or 30% of the peaks' spacing, which misses our bar of 15%. That matched different peaks of MgO, so after seeing the spectra we set the scale here on ZnO alone. On it the miss is 0.5 eV (15%) with a whole hole in either functional, which is no fresh test. Half a hole does as well on the oxides, but gives no separate first peak in the hydroxide. The heights weren't checked, and we found no measured spectrum of a film like these or of a defect.", "series": "O K edges: oxygen vacancies in amorphous In–Ga–Zn oxide (In:Ga:Zn = 3:2:1)", "cell": {"name": "cell 5, site 109", "atoms_with_no_defect": "In36 Ga24 Zn12 O102", "side_Å": 12.98, "film's_density_g/cm³": 6.15}, "charge": "+2", "metals_about_the_vacant_site_in_the_perfect_film": "InGa2Zn", "atoms_within_4_Å_of_the_defect_or_described_below,_by_their_numbers_in_this_cell,_xyz_in_Å": "the vacant site: 0.00 0.00 0.00; O 146: -0.02 -0.62 1.86; Zn 61: 2.22 0.64 -0.67; Ga 41: -0.14 1.22 2.16; O 111: -0.61 2.35 0.81; O 96: 0.95 1.79 -1.82; In 7: -1.92 -1.46 1.34; Ga 39: -0.63 1.28 -2.52; O 165: -0.78 -0.48 -2.97; O 94: -2.81 0.39 1.35; O 102: 2.05 -0.75 -2.37; O 167: 2.60 2.17 0.55; O 106: -1.88 2.32 -1.72; Ga 36: 1.14 -1.78 2.76; O 143: 3.43 -0.55 0.38; O 123: -2.85 -2.05 -0.58; In 15: -2.70 2.30 0.45; O 88: 1.57 1.51 2.84; In 18: 0.21 3.61 -0.78; Ga 45: 0.75 -1.77 -3.27; O 154: 1.84 -2.97 1.55; Zn 60: 3.19 0.54 2.07; O 151: -1.25 -3.46 1.22; In 26: -2.59 -1.53 -2.52; O 74: -0.20 -3.13 -2.45", "O": "atom 96", "is": "the most changed O within 4 Å", "neighbours_(and_how_many_O_each_metal_has)": "Ga at 1.81 Å (4 O), Zn at 2.06 Å (5 O), In at 2.23 Å (6 O), In at 2.31 Å (6 O)", "from_the_defect_Å": 2.72, "in_the_perfect_film": "Ga at 1.84 Å (4 O), Zn at 2.11 Å (5 O), In at 2.18 Å (6 O), In at 2.20 Å (6 O)", "moved_from_there_Å": 0.04, "initial-state_shift_in_r²SCAN_eV": 0.67, "of_which_the_change_from_the_perfect_film_eV": 0.52, "absorption_in_the_perfect_film": {"cross-section_in_Mb_at_every_0.5_eV_from_528_eV": {"r²SCAN, whole hole": "0.00 0.00 0.00 0.00 0.00 0.01 0.02 0.07 0.18 0.33 0.51 0.73 0.82 0.82 0.90 0.95 0.98 1.13 1.07 0.88 0.74 0.68 0.68 0.63 0.60 0.56 0.56 0.59 0.55 0.43 0.34 0.28 0.26 0.25 0.26 0.28 0.27 0.25 0.25 0.28 0.33", "r²SCAN, half a hole": "0.00 0.00 0.00 0.00 0.00 0.02 0.05 0.12 0.22 0.33 0.50 0.65 0.71 0.76 0.84 0.88 1.06 1.24 1.21 1.06 0.94 0.93 0.89 0.85 0.81 0.76 0.80 0.82 0.71 0.54 0.41 0.35 0.32 0.32 0.35 0.33 0.30 0.28 0.30 0.34 0.37", "LAK, whole hole": "0.00 0.00 0.00 0.00 0.00 0.01 0.03 0.08 0.18 0.33 0.51 0.73 0.81 0.79 0.88 0.95 0.97 1.08 1.00 0.83 0.70 0.65 0.66 0.62 0.58 0.54 0.53 0.56 0.54 0.43 0.34 0.29 0.26 0.25 0.25 0.28 0.27 0.24 0.24 0.28 0.33"}, "peaks_in_eV_(and_Mb)": {"r²SCAN, whole hole": "536.6 (1.14), 541.5 (0.59)", "r²SCAN, half a hole": "536.6 (1.25), 541.3 (0.82), 545.1 (0.36)", "LAK, whole hole": "536.6 (1.09), 541.6 (0.56)"}, "edge_eV": {"r²SCAN, whole hole": 532.23, "r²SCAN, half a hole": 532.15, "LAK, whole hole": 532.23}, "mean_energy_eV": {"r²SCAN, whole hole": 538.44, "r²SCAN, half a hole": 538.78, "LAK, whole hole": 538.43}}, "absorption_with_the_defect": {"cross-section_in_Mb_at_every_0.5_eV_from_528_eV": {"r²SCAN, whole hole": "0.00 0.00 0.00 0.00 0.00 0.00 0.02 0.07 0.17 0.40 0.76 1.05 1.15 1.12 0.96 0.70 0.57 0.66 0.79 0.85 0.80 0.66 0.62 0.57 0.52 0.50 0.49 0.51 0.55 0.57 0.49 0.39 0.34 0.31 0.30 0.29 0.28 0.26 0.25 0.28 0.32", "r²SCAN, half a hole": "0.00 0.00 0.00 0.00 0.00 0.01 0.04 0.10 0.21 0.40 0.68 0.92 1.04 1.17 1.10 0.81 0.72 0.84 0.96 0.99 0.88 0.83 0.81 0.75 0.68 0.64 0.62 0.65 0.75 0.73 0.60 0.48 0.42 0.38 0.36 0.35 0.31 0.28 0.30 0.34 0.38", "LAK, whole hole": "0.00 0.00 0.00 0.00 0.00 0.01 0.03 0.09 0.20 0.48 0.84 1.03 1.07 1.00 0.84 0.66 0.59 0.68 0.79 0.80 0.74 0.61 0.58 0.55 0.50 0.49 0.50 0.51 0.54 0.55 0.47 0.38 0.33 0.30 0.29 0.28 0.27 0.26 0.25 0.28 0.32"}, "peaks_in_eV_(and_Mb)": {"r²SCAN, whole hole": "534.1 (1.15), 537.5 (0.85), 542.3 (0.58)", "r²SCAN, half a hole": "534.6 (1.19), 537.3 (1.00), 542.2 (0.76)", "LAK, whole hole": "533.9 (1.07), 537.3 (0.81), 542.3 (0.56)"}, "edge_eV": {"r²SCAN, whole hole": 532.22, "r²SCAN, half a hole": 532.13, "LAK, whole hole": 532.13}, "mean_energy_eV": {"r²SCAN, whole hole": 538.39, "r²SCAN, half a hole": 538.69, "LAK, whole hole": 538.36}}, "change_from_the_perfect_film_eV": {"edge": {"r²SCAN, whole hole": -0.01, "r²SCAN, half a hole": -0.02, "LAK, whole hole": -0.1}, "mean energy": {"r²SCAN, whole hole": -0.04, "r²SCAN, half a hole": -0.09, "LAK, whole hole": -0.07}}, "run_times": ["r²SCAN ground state, with core levels and field gradients, in VASP, 2 runs (173 to 174 atoms): 596 to 830 s each on 16 vCPUs (Intel Xeon).", "r²SCAN single point with a core hole, and its absorption at that density, in VASP, 2 runs (173 to 174 atoms): 2,327 to 2,451 s each on 16 vCPUs (AMD EPYC).", "r²SCAN single point with half a core hole, and its absorption at that density, in VASP, 2 runs (173 to 174 atoms): 2,728 to 11,642 s each on 16 vCPUs (AMD EPYC, Intel Xeon).", "LAK single point with a core hole, and its absorption at that density, in VASP, 2 runs (173 to 174 atoms): 2,564 to 2,788 s each on 16 vCPUs (AMD EPYC).", "LAK ground state, with core levels and field gradients, in VASP, 2 runs (173 to 174 atoms): 791 to 1,084 s each on 16 vCPUs (AMD EPYC)."]}